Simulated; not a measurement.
{"formula": "La2ScTe2S2", "space_group": "I4/mmm", "property": "plasma frequency and Fermi velocity", "method": {"name": "r²SCAN+rVV10", "program": "The DFT code and BoltzTraP2 26.3.1", "known_error": "In our tests on 28 metals, its plasma frequencies missed the measured ones by 13% in the median and were mostly too high, most of all in the magnets Fe and FeSn, at 1.7 and 2.6 times the measured."}, "notes": ["BoltzTraP2 interpolated the bands from 264 irreducible k-points. The sums over the Fermi surface are at 300 K, without spin–orbit coupling. The plasma frequency is Drude's, unscreened. All electrons are taken to have one mean free path λ, which isn't calculated. Correlations that make electrons heavier are left out."], "values": {"plasma_frequency_eV": 2.51, "rms_fermi_velocity_1e5_m_per_s": 3.46, "resistivity_times_mean_free_path_1e-16_ohm_m2": 27.6, "lowest_plasma_frequency_eV": 2.23, "highest_plasma_frequency_eV": 2.64, "resistivity_times_mean_free_path_along_best_axis_1e-16_ohm_m2": 25.7, "resistivity_times_mean_free_path_along_worst_axis_1e-16_ohm_m2": 32.5}, "structure": {"cell": {"a": 4.82, "c": 16.365}, "sites": [["La", "4e", 0, 0, 0.3781], ["Sc", "2a", 0, 0, 0], ["Te", "4e", 0, 0, 0.1795], ["S", "4c", 0, 0.5, 0]], "relaxed_in": "r²SCAN+rVV10", "starting_structure": "a calculated one from the Alexandria database"}, "ground_state": {"method": "r²SCAN+rVV10", "program": "dft", "energy_above_hull_meV_per_atom": 86, "magnetic_order": "none"}, "notes_on_the_results": {"notes": ["The plasma frequency is 2.64 eV in the ab plane and 2.23 along c, with a root mean square of 2.51. On their own k-mesh, these sums have 0.55 states per eV and atom at the Fermi level.", "The resistivity times λ is 25.7 × 10⁻¹⁶ Ω m² in the ab plane and 32.5 along c, with a harmonic mean of 27.6."]}, "run_times": {"this_property": ["r²SCAN+rVV10 single point with band energies (7 atoms, 243 k-points, bands at 46 k-points): 19 s on 4 vCPUs (Intel Xeon).", "r²SCAN+rVV10 single point with band energies, 4 runs (7 atoms, 243 k-points): from 4 s (bands at 108 k-points) to 15 s (bands at 320 k-points) on 16 vCPUs, summing to 31 s.", "BoltzTraP2, band interpolation and Boltzmann transport, 3 runs (7 atoms, 6 bands): from 4 s (46 irreducible k-points) to 5 s (264 irreducible k-points) on 4 vCPUs (AMD EPYC), summing to 13 s.", "Together these used 10 vCPU-minutes."]}}